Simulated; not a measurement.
{"formula": "Ni2PdSe2", "space_group": "I4/mmm", "property": "magnetic ground state among collinear orders", "method": {"name": "r²SCAN", "program": "dft", "known_error": "On metals of V to Ni other than oxides and halides in our tests, it told rightly whether a magnet has a net moment or is an antiferromagnet in 82 of 96, made strong magnets' net moments 14% too large on average, and gave moments to 13 of 22 that have no magnetic order. Its competing phases and elements may have used one too. Put on one zero, their energies agreed within 0.13 meV per atom in nine of ten, but about one magnetic run in fifty ended in another state."}, "notes": ["The moments are spins alone, and a site's is that within a sphere whose radius is about 0.4 of its atom's shortest bond."], "caution": "Some of these results are doubtful; see the notes after them.", "structure": {"cell": {"a": 10.486, "c": 5.692}, "sites": [["Ni", "16k", 0.1527, 0.6527, 0.25], ["Pd", "2a", 0, 0, 0], ["Pd", "2b", 0, 0, 0.5], ["Pd", "4c", 0, 0.5, 0], ["Se", "8h", 0.3296, 0.3296, 0], ["Se", "8i", 0.246, 0, 0]], "relaxed_in": "r²SCAN", "starting_structure": "a calculated one from the Materials Project"}, "values": {"magnetic_order": "antiferromagnetic", "kind_of_order_is_decided_in_this_method": false, "net_moment_μB_per_formula_unit": 0.0, "site_moments_μB": {"Ni": [0.38, -0.38]}, "list_of_orders": [{"order": "the ground state's order (spins opposed in none of the Ni–Ni pairs at 2.83 Å, all at 2.87 Å, all at 3.22 Å and none at 5.62 Å)", "energy_meV_per_magnetic_atom": -1.8}, {"order": "spins opposed in none of the Ni–Ni pairs at 2.83 Å, all at 2.87 Å, none at 3.22 Å and all at 5.62 Å (0.2 μB on Ni)", "energy_meV_per_magnetic_atom": -0.9}, {"order": "spins opposed in none of the Ni–Ni pairs at 2.83 Å and all at 2.87 Å (0.3 μB on only half of the Ni)", "energy_meV_per_magnetic_atom": -0.5}, {"order": "parallel spins (0.2 μB on Ni)", "energy_meV_per_magnetic_atom": 0}]}, "ground_state": {"method": "r²SCAN", "program": "dft", "energy_above_hull_meV_per_atom": 19}, "notes_on_the_results": {"notes": ["By their coarse meshes of k-points, the list's energies can be several meV off.", "The magnetic order is undecided, since the lowest states are too close to rank with confidence. One of them has a net moment of 0.5 μB per formula unit, and the values are for another. Spins are parallel out to 2.85 Å, and opposed in all of the Ni–Ni pairs at 2.88 Å and in all at 3.20 Å. DFT often gives a metal weak moments that the real one lacks, so this one's may not be real.", "This is the lowest state found from 30 collinear starts. The list's distances and energies, per Ni, are from rougher runs with fewer k-points, on the structure relaxed from parallel spins. With the two compared states relaxed and with the full k-points, this state lies 2.3 meV per Ni below parallel spins. The list leaves out further states, from +0.9 up."]}}